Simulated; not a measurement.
{"formula": "Zr2FeCo", "space_group": "P4/mmm", "property": "magnetic ground state among collinear orders", "method": {"name": "r²SCAN", "program": "dft", "known_error": "On metals of V to Ni other than oxides and halides in our tests, it told rightly whether a magnet has a net moment or is an antiferromagnet in 82 of 96, made strong magnets' net moments 14% too large on average, and gave moments to 13 of 22 that have no magnetic order. Its competing phases and elements may have used any of our builds. Put on one zero, their energies agreed within 0.13 meV per atom in nine of ten, but about one magnetic run in fifty ended in another state."}, "notes": ["The moments are spins alone, and a site's is that within a sphere whose radius is about 0.4 of its atom's shortest bond.", "The polarisation is averaged over about 0.1 eV.", "Moments that are too large can reverse the polarisation's sign, as they do in iron.", "r²SCAN puts the magnetic metals Cr, Fe and Co too low in energy beside many of their compounds, so one that has been made can seem unstable, most of all where that element is among its competing phases.", "In our tests r²SCAN made most magnetic metals' net moments too large, a few by over half. A weak moment can be several times too large, and even a large one may not be real."], "caution": "Some of these results are doubtful; see the notes after them.", "values": {"magnetic_order": "ferromagnetic", "kind_of_order_is_decided_in_this_method": true, "net_moment_μB_per_formula_unit": 1.29, "magnetisation_T": 0.23, "site_moments_μB": {"Zr": -0.39, "Fe": 1.53, "Co": 1.39}, "spin_polarisation_at_fermi_level_percent": 33, "list_of_orders": [{"order": "parallel spins", "energy_meV_per_magnetic_atom": 0}, {"order": "spins opposed in 1/4 of the Fe–Fe pairs at 3.20 Å, none of the Co–Fe pairs at 3.20 Å and 1/4 of the Co–Co pairs at 3.20 Å", "energy_meV_per_magnetic_atom": 25}, {"order": "Co opposed to Fe (spins opposed in none of the Fe–Fe pairs at 3.20 Å, all of the Co–Fe pairs at 3.20 Å and none of the Co–Co pairs at 3.20 Å)", "energy_meV_per_magnetic_atom": 33}, {"order": "spins opposed in all of the Fe–Fe pairs at 3.20 Å, none of the Co–Fe pairs at 3.20 Å and all of the Co–Co pairs at 3.20 Å (1.1 μB on Fe)", "energy_meV_per_magnetic_atom": 106}]}, "structure": {"cell": {"a": 3.201, "c": 6.404}, "sites": [["Zr", "2g", 0, 0, 0.2469], ["Fe", "1c", 0.5, 0.5, 0], ["Co", "1d", 0.5, 0.5, 0.5]], "relaxed_in": "r²SCAN", "starting_structure": "a guess, made by putting other elements into a known structure and scaling its cell"}, "ground_state": {"method": "r²SCAN", "program": "dft", "energy_above_hull_meV_per_atom": 53}, "notes_on_the_results": {"notes": ["By their coarse meshes of k-points, the list's energies can be several meV off.", "The opposed moments on Zr are too small to count in the order's name, and over 0.5 μB they would make it ferrimagnetic.", "This is the lowest state found from 19 collinear starts. The list's distances and energies, per Fe or Co atom, are from rougher runs with fewer k-points, on the structure relaxed from parallel spins. With the two compared states relaxed and with the full k-points, the best other state of short period, with Co opposed to Fe, lies 29 meV per Fe or Co atom higher. An order that turns over less often, as with two layers up and two down, or unevenly, as with one spin in four, lies closer to parallel spins, at +21 meV per Fe or Co atom with the full k-points, but isn't counted as the best other state. The list leaves out further states, from +40 up."]}}